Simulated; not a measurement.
{"formula": "SrLuCuSe3", "space_group": "Cmcm", "property": "electronic permittivity and Born charges", "method": {"name": "HSE06 perturbation theory, with the ions held, on the structure from r²SCAN", "program": "dft", "known_error": "In our tests of HSE06 on 19 crystals without moments, the electronic permittivity was typically 2% from the measured one, and at worst 35% too low."}, "notes": ["The indices and the reflectance, at normal incidence, hold well below the gap and above the vibrations, and the polarisability is by Clausius and Mossotti's relation. A single permittivity is a mean over directions, and the single index and the reflectance follow from the mean electronic permittivity. The principal indices are listed lowest first, and the birefringence is their spread.", "Tensors have x along a and y in the plane of a and b, and a Born tensor is that of the atom at its site's listed position, with a row for each direction of the field. An element's sites are numbered in the structure's order.", "The structure's stability wasn't tested in HSE06.", "The remaining notes are on the crystal's structure and ground state.", "r²SCAN puts Cu's and Ag's filled d levels too high, so such a compound's gap is typically 0.6 to 1.1 eV too narrow, and can close."], "caution": "Some of these results are doubtful; see the notes after them.", "structure": {"cell": {"a": 4.045, "b": 13.523, "c": 10.428}, "sites": [["Sr", "4c", 0, 0.2486, 0.25], ["Lu", "4a", 0, 0, 0], ["Cu", "4c", 0, 0.5288, 0.25], ["Se", "4c", 0, 0.923, 0.25], ["Se", "8f", 0, 0.3633, 0.563]], "relaxed_in": "r²SCAN", "starting_structure": "a calculated one from the Materials Project"}, "values": {"electronic_permittivity": 6.36, "refractive_index": 2.52, "principal_refractive_indices": [2.427, 2.566, 2.571], "birefringence": 0.145, "reflectance_below_the_gap": 0.187, "electronic_polarisability_Å3_per_formula_unit": 21.8, "electronic_permittivity_tensor": [[6.61, 0, 0], [0, 5.89, 0], [0, 0, 6.58]], "born_charges_e": [{"site": "Sr", "mean": 2.83, "tensor": [[2.56, 0, 0], [0, 3.38, 0], [0, 0, 2.55]]}, {"site": "Lu", "mean": 3.62, "tensor": [[4.26, 0, 0], [0, 2.38, 0.23], [0, 0.22, 4.23]]}, {"site": "Cu", "mean": 0.53, "tensor": [[0.59, 0, 0], [0, 0.47, 0], [0, 0, 0.51]]}, {"site": "Se1", "mean": -2.31, "tensor": [[-2.02, 0, 0], [0, -1.94, 0], [0, 0, -2.97]]}, {"site": "Se2", "mean": -2.34, "tensor": [[-2.7, 0, 0], [0, -2.15, 0.26], [0, 0.35, -2.17]]}]}, "ground_state": {"method": "r²SCAN", "program": "dft", "energy_above_hull_meV_per_atom": 0, "magnetic_order": "none"}, "notes_on_the_results": {"notes": ["Those differ slightly, which adds to the error of any difference between the runs, and can by itself fail a check.", "The field's k-mesh was a little too coarse. So HSE06's response is corrected by two thirds of the change that r²SCAN shows from that mesh to a converged one, since HSE06's electronic permittivity changed by about that share in our tests. Uncorrected, the mean electronic permittivity is 6.21.", "Where the gap without exact exchange is narrow or closed, as it is here, HSE06's electronic permittivity can be far off."]}, "run_times": {"this_property": ["HSE06 single point (12 atoms, 20 k-points): 18 s on 16 vCPUs (AMD EPYC).", "HSE06 DFPT permittivity and Born charges with their ground state (12 atoms, 20 k-points): 15 min on 16 vCPUs (AMD EPYC).", "r²SCAN DFPT permittivity and Born charges with their ground state (12 atoms, 20 k-points): 6.2 min on 4 vCPUs (AMD EPYC).", "r²SCAN DFPT permittivity and Born charges with their ground state (12 atoms, 81 k-points, further k-points of its own for the field's response): 61 s on 16 vCPUs (AMD EPYC).", "Together these used 4.9 vCPU-hours."]}}